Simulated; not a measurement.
{"formula": "Li2NbCl6", "space_group": "Pnnm", "property": "magnetic ground state among collinear orders", "method": {"name": "r²SCAN", "program": "dft", "known_error": "On insulators without a U in our tests, it told rightly whether a magnet has a net moment or is an antiferromagnet in 124 of 135, missed measured ordered moments by 0.4 μB on average, and gave an order to 9 of 22 that really have none. Its competing phases and elements may have used any of our builds. Put on one zero, their energies agreed within 0.13 meV per atom in nine of ten, but about one magnetic run in fifty ended in another state."}, "notes": ["The moments are spins alone, and a site's is that within a sphere whose radius is about 0.4 of its atom's shortest bond. That holds only a third to three quarters of a 4d or 5d ion's spin."], "caution": "Some of these results are doubtful; see the notes after them.", "structure": {"cell": {"a": 5.945, "b": 6.332, "c": 10.678}, "sites": [["Li", "4e", 0, 0, 0.1742], ["Nb", "2c", 0, 0.5, 0], ["Cl", "4g", 0.227, 0.1798, 0], ["Cl", "8h", 0.234, 0.6621, 0.159]], "relaxed_in": "r²SCAN", "starting_structure": "a calculated one from the Alexandria database"}, "values": {"magnetic_order": "antiferromagnetic", "kind_of_order_is_decided_in_this_method": true, "net_moment_μB_per_formula_unit": 0.0, "site_moments_μB": {"Nb": [0.64, -0.64]}, "list_of_orders": [{"order": "the ground state's order (spins opposed in all of the Nb–Nb pairs at 5.95 Å, all at 6.33 Å and half at 6.88 Å)", "energy_meV_per_magnetic_atom": -1.6}, {"order": "spins opposed in none of the Nb–Nb pairs at 5.95 Å, all at 6.33 Å and half at 6.88 Å", "energy_meV_per_magnetic_atom": -1.2}, {"order": "parallel spins", "energy_meV_per_magnetic_atom": 0}, {"order": "spins opposed in all of the Nb–Nb pairs at 5.95 Å, none at 6.33 Å and half at 6.88 Å", "energy_meV_per_magnetic_atom": 0.3}]}, "ground_state": {"method": "r²SCAN", "program": "dft", "energy_above_hull_meV_per_atom": 22}, "notes_on_the_results": {"notes": ["By their coarse meshes of k-points, the list's energies can be several meV off.", "Spins are opposed in all of the Nb–Nb pairs at 5.95 Å and in all at 6.33 Å. The spins form alternating (110) layers, 4.3 Å apart.", "This is the lowest state found from seven collinear starts. The list's distances and energies, per Nb, are from rougher runs with fewer k-points, on the structure relaxed from parallel spins. With the full k-points, and relaxed only where that promised a gain, this state lies 1.6 meV per Nb below parallel spins. Relaxing this order promised next to no gain, so its structure is the one to which the parallel start relaxed. The list leaves out further states, from +0.9 up.", "Without a U, the gap in r²SCAN of a compound with moments on an open d shell can be several times too narrow."]}}